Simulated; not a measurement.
{"formula": "C22H18O8Zn", "space_group": "C2", "property": "spin–orbit splittings at the band edges", "method": {"name": "r²SCAN with spin–orbit coupling", "program": "dft", "known_error": "In our tests on 11 semiconductors with no atom heavier than tellurium, r²SCAN's split-off energies were typically 5% under the measured ones (in Carrier and Wei, arXiv:cond-mat/0403409), while its gaps are usually too narrow, and its spin splittings have had only one test against measurement (Sakano et al., arXiv:1205.3005)."}, "notes": ["The bands, and so the gap, were made self-consistent with spin–orbit coupling, with no atom moved.", "Coordinates of k are in the reciprocal axes of the conventional cell.", "The remaining notes are on the crystal's structure and ground state.", "In a crystal of molecules, the gap in r²SCAN+rVV10 was typically 35 to 45% narrower than by G₀W₀ in our tests."], "structure": {"cell": {"a": 15.258, "b": 5.462, "c": 11.689, "beta": 95.84}, "sites": [["Zn", "2a", 0, -0.0092, 0], ["H", "4c", 0.0115, 0.6781, 0.72], ["H", "4c", 0.0252, 0.0353, 0.5953], ["H", "4c", 0.0597, 0.6022, 0.119], ["H", "4c", 0.1197, 0.3411, 0.5094], ["H", "4c", 0.1408, 0.7733, 0.0881], ["H", "4c", 0.1503, 0.5269, 0.3046], ["H", "4c", 0.1646, 0.1707, 0.1777], ["H", "4c", 0.2037, 0.2221, 0.9413], ["H", "4c", 0.2189, 0.8354, 0.4403], ["C", "4c", 0.0621, 0.3248, 0.8688], ["C", "4c", 0.0822, 0.6784, 0.7423], ["C", "4c", 0.0963, 0.0328, 0.6149], ["C", "4c", 0.1191, 0.5055, 0.8189], ["C", "4c", 0.1339, 0.8532, 0.6923], ["C", "4c", 0.1486, 0.2023, 0.5679], ["C", "4c", 0.2122, 0.5044, 0.8472], ["C", "4c", 0.2272, 0.8507, 0.7222], ["C", "4c", 0.221, 0.5285, 0.3277], ["C", "4c", 0.2407, 0.1997, 0.5971], ["C", "4c", 0.2354, 0.174, 0.1999], ["O", "4c", 0.0202, 0.3387, 0.1458], ["O", "4c", 0.0778, 0.7702, 0.0985], ["O", "4c", 0.0993, 0.1509, 0.9306], ["O", "4c", 0.2506, 0.3376, 0.9224]], "relaxed_in": "r²SCAN+rVV10", "starting_structure": "a measured one from the Crystallography Open Database"}, "values": {"r²SCAN_gap_without_the_coupling_eV": 2.46, "r²SCAN_gap_with_the_coupling_eV": 2.46, "valence_top_at": "near k = (0.54, 0.47, 0.29)", "conduction_bottom_at": "near k = (0, 0.56, 0.5)", "valence_spin_splitting_meV": 0, "valence_spin_splitting_coefficient_α_eV_Å": "under 0.05", "conduction_spin_splitting_meV": 0}, "ground_state": {"method": "r²SCAN+rVV10", "program": "dft", "energy_above_hull_meV_per_atom": 152, "magnetic_order": "none"}, "notes_on_the_results": {"notes": ["Without the coupling, neither edge is a threefold level that lies clear of the other bands, so no split-off energy is given.", "Spins at the valence edge: the band's two branches lie within 1 meV of each other. Near the zone-boundary point k = (0.5, 0.5, −0.5) they have no splitting that is linear in k, or one with a coefficient under 0.05 eV Å.", "Spins at the conduction edge: the band's two branches lie within 1 meV of each other. The edge is a valley away from the k-points at which time reversal makes them meet, so it has no linear coefficient.", "The remaining notes are on the crystal's structure and ground state.", "Its volume ends 10% smaller and its cell's c ends 8% shorter than in the measured structure from which it began. The calculation leaves out thermal and zero-point expansion."]}, "run_times": {"this_property": ["r²SCAN single point, 2 runs (49 atoms): 9 s (24 k-points) and 15 s (96 k-points) on 16 vCPUs (AMD EPYC).", "r²SCAN single point with band energies, 3 runs (49 atoms, 24 k-points): from 10 s (bands at 25 k-points) to 24 s (bands at 63 k-points) on 16 vCPUs (AMD EPYC), summing to 44 s.", "r²SCAN+SOC single point with band energies (49 atoms, 24 k-points, with a search for the band edges over many further k-points): 71 s on 16 vCPUs (AMD EPYC).", "Together these used 37 vCPU-minutes."]}}